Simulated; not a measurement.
{"material": "amorphous Ga₀.₉Ti₀.₁O₁.₅₅ on 4H-SiC", "family": "amorphous insulators on GaN and silicon carbide", "design": {"channel": "4H-SiC", "host": "Ga", "guest": "Ti", "share": 0.1, "nitrogen": 0}, "what": "one cell of amorphous Ga₀.₉Ti₀.₁O₁.₅₅", "formula": "Ga42Ti5O73", "method": "Quenched from the melt with the learned potential PET-MAD, which also gave the vibrations, and relaxed with its cell in r²SCAN (our DFT code). The gap with vibrations is from one snapshot, so its difference from the gap at rest is noisy. A gap is at Γ. It passes over one filled level for every 20 anions, and up to as many empty ones that are spread over fewer than ten atoms. The optical permittivity is from r²SCAN in VASP.", "check_against_measurements": {"summary": "Barriers for holes were compared with 18 photoemission values from three groups, mostly of simple oxides on GaN. A change of insulator within one group's values was 0.63 eV off, against 1.03 eV for predicting no change, but among the metal oxides alone it was hardly better than predicting no change. Barriers for electrons failed the same check (1.6 eV off, no better than no change), and oxynitrides, the interface's own dipole and the other properties are unchecked.", "properties": {"barrier for holes": {"bar": "missed, with an error in a change of 0.63 eV, where 0.5 was allowed and predicting no change gives 1.03", "least_change_taken_as_resolved": "0.65 eV"}}, "failed": {"barrier for electrons": "an error in a change of 1.63 eV, against a bar of 0.50 and 1.60 for predicting no change"}}, "known_limit": "Against 12 measured cases on GaN and SiC, ten of this method's conduction edges were within about 0.8 eV, as often high as low. MgO's was about 3 eV too low, and that of an oxide of Al and Ti 1.5 eV too high. So a change in the barrier for electrons between insulators was no better than predicting none.", "caveats": ["By our own rule, a cell is partly crystallised if its cations' strongest Bragg peak is over half a perfect crystal's. Glassy ones have 0.15 to 0.4 of it, and some lie between.", "The hybrid's gaps of these glasses can miss those of real films by about 2 eV either way. Silica's is 9.9 eV against a measured 8.9 (Afanas'ev and Stesmans, 2000), and MgO's barriers on GaN are 2.3 eV for holes and 0.1 for electrons, against a measured 1.2 and 2.8 (Supardan and colleagues, 2019)."], "quench_ps": 14.1, "partly_crystallised": false, "density_g_cm3": 4.906, "optical_permittivity_zz": 3.593, "gap_ev": {"r2scan": 3.006, "hse06": 4.152, "dielectric_dependent_pbe0": 5.172, "dielectric_dependent_pbe0_with_vibrations": 4.947}, "cations": {"Ga": {"anions_around": 4.69, "median_bond_angstrom": 1.908}, "Ti": {"anions_around": 4.8, "median_bond_angstrom": 1.887}}, "largest_force_left_ev_angstrom": 0.052, "structure_from_learned_potential": {"lattice_angstrom": [[11.387, 0.0, 0.0], [0.0, 11.387, 0.0], [0.0, 0.0, 11.387]], "sites_fractional": [["O", 0.3451, 0.5203, 0.3309], ["O", 0.9795, 0.3925, 0.7502], ["O", 0.6603, 0.317, 0.7824], ["O", 0.0941, 0.8983, 0.1918], ["O", 0.503, 0.9042, 0.8919], ["O", 0.8969, 0.6203, 0.6039], ["O", 0.6738, 0.9415, 0.0215], ["Ga", 0.1941, 0.4638, 0.3798], ["O", 0.148, 0.4976, 0.2109], ["O", 0.5113, 0.8457, 0.2059], ["O", 0.0638, 0.2168, 0.5639], ["O", 0.904, 0.4292, 0.1969], ["O", 0.4974, 0.3718, 0.9455], ["O", 0.3107, 0.2273, 0.9073], ["Ga", 0.5053, 0.7553, 0.8263], ["O", 0.4652, 0.6382, 0.9283], ["Ga", 0.7749, 0.6948, 0.707], ["Ga", 0.9901, 0.1031, 0.4498], ["Ti", 0.683, 0.4336, 0.6827], ["Ti", 0.9941, 0.2411, 0.7072], ["O", 0.3034, 0.184, 0.4393], ["Ga", 0.2978, 0.6143, 0.9263], ["Ga", 0.6655, 0.3296, 0.9441], ["Ga", 0.2867, 0.0147, 0.505], ["Ga", 0.1602, 0.6549, 0.1799], ["Ti", 0.1147, 0.4247, 0.8386], ["Ga", 0.7729, 0.0584, 0.0668], ["O", 0.8103, 0.614, 0.3467], ["O", 0.84, 0.0351, 0.4961], ["Ga", 0.9781, 0.3513, 0.3224], ["Ga", 0.4999, 0.9194, 0.0557], ["Ga", 0.9768, 0.8439, 0.297], ["O", 0.9847, 0.9325, 0.6734], ["O", 0.029, 0.4941, 0.4098], ["Ti", 0.2123, 0.1342, 0.8065], ["Ti", 0.5769, 0.1771, 0.172], ["Ga", 0.2297, 0.4087, 0.105], ["O", 0.3099, 0.2779, 0.1549], ["O", 0.1356, 0.309, 0.3372], ["O", 0.6703, 0.4851, 0.0153], ["Ga", 0.3138, 0.1358, 0.0464], ["O", 0.4825, 0.3635, 0.4431], ["Ga", 0.4335, 0.6808, 0.2714], ["O", 0.6715, 0.7603, 0.8183], ["O", 0.6371, 0.1675, 0.5125], ["Ga", 0.8858, 0.5893, 0.1997], ["O", 0.2403, 0.4141, 0.5296], ["O", 0.9446, 0.0191, 0.3011], ["O", 0.8952, 0.2378, 0.403], ["Ga", 0.0128, 0.6513, 0.7084], ["Ga", 0.7047, 0.7397, 0.3965], ["O", 0.3639, 0.6163, 0.5611], ["Ga", 0.5993, 0.0119, 0.5611], ["Ga", 0.5088, 0.5168, 0.0341], ["O", 0.3357, 0.9488, 0.3514], ["O", 0.823, 0.9951, 0.8377], ["O", 0.7593, 0.5436, 0.7796], ["O", 0.9981, 0.2229, 0.1681], ["Ga", 0.0342, 0.0606, 0.1661], ["O", 0.3356, 0.5163, 0.0556], ["O", 0.6801, 0.9658, 0.6854], ["Ga", 0.8407, 0.0067, 0.6667], ["Ga", 0.8025, 0.5271, 0.935], ["O", 0.4652, 0.7771, 0.6729], ["O", 0.2579, 0.1074, 0.6595], ["O", 0.5551, 0.3257, 0.2046], ["O", 0.2788, 0.7349, 0.2551], ["Ga", 0.9436, 0.6243, 0.4507], ["Ga", 0.23, 0.8614, 0.9437], ["O", 0.1663, 0.2905, 0.7498], ["O", 0.4483, 0.0514, 0.5362], ["O", 0.2881, 0.7533, 0.8313], ["O", 0.2525, 0.8783, 0.5847], ["O", 0.8049, 0.8389, 0.3068], ["Ga", 0.7757, 0.9951, 0.3469], ["O", 0.9301, 0.0316, 0.0411], ["O", 0.8902, 0.624, 0.0324], ["Ga", 0.255, 0.8996, 0.2189], ["O", 0.0069, 0.6925, 0.2251], ["Ga", 0.481, 0.1994, 0.4576], ["O", 0.9084, 0.7307, 0.8072], ["O", 0.1658, 0.6838, 0.0199], ["Ga", 0.2436, 0.2028, 0.2874], ["O", 0.6288, 0.93, 0.4193], ["O", 0.0659, 0.859, 0.9262], ["O", 0.8498, 0.3677, 0.9507], ["Ga", 0.3992, 0.4536, 0.5677], ["O", 0.6857, 0.197, 0.0357], ["Ga", 0.0874, 0.8661, 0.5633], ["O", 0.8521, 0.1771, 0.6659], ["O", 0.3287, 0.8799, 0.0712], ["Ga", 0.4953, 0.9551, 0.3266], ["O", 0.276, 0.4788, 0.8297], ["Ga", 0.3891, 0.3516, 0.8292], ["O", 0.7635, 0.3895, 0.5577], ["O", 0.4653, 0.086, 0.082], ["O", 0.2374, 0.027, 0.9272], ["O", 0.7147, 0.083, 0.2226], ["O", 0.119, 0.0057, 0.4605], ["O", 0.0695, 0.5805, 0.844], ["O", 0.0438, 0.1224, 0.8225], ["Ga", 0.2975, 0.7389, 0.6544], ["Ga", 0.6753, 0.9205, 0.8555], ["Ga", 0.952, 0.3354, 0.0672], ["Ga", 0.5262, 0.67, 0.5637], ["O", 0.0073, 0.7793, 0.4432], ["Ga", 0.9743, 0.983, 0.8822], ["O", 0.3924, 0.3215, 0.6706], ["O", 0.6908, 0.7195, 0.5634], ["Ga", 0.2313, 0.2615, 0.5839], ["O", 0.5417, 0.6969, 0.3972], ["O", 0.2099, 0.0835, 0.177], ["O", 0.1025, 0.3792, 0.9959], ["Ga", 0.782, 0.2353, 0.5233], ["Ga", 0.4785, 0.4361, 0.295], ["O", 0.5022, 0.1213, 0.3096], ["O", 0.5238, 0.5653, 0.1954], ["Ga", 0.0083, 0.705, 0.9448], ["O", 0.5503, 0.5157, 0.6312], ["O", 0.1335, 0.7093, 0.6305]]}, "structure_after_r2scan": {"lattice_angstrom": [[11.363, 0.106, 0.15], [0.106, 11.517, -0.082], [0.15, -0.082, 11.218]], "sites_fractional": [["O", 0.3192, 0.4323, 0.2943], ["O", 0.9847, 0.3968, 0.7534], ["O", 0.6598, 0.3211, 0.7787], ["O", 0.0977, 0.8928, 0.1918], ["O", 0.4995, 0.9065, 0.8883], ["O", 0.9001, 0.6176, 0.6084], ["O", 0.6713, 0.94, 0.0219], ["Ga", 0.1758, 0.4475, 0.3842], ["O", 0.1344, 0.5051, 0.2104], ["O", 0.5157, 0.8549, 0.2083], ["O", 0.0633, 0.219, 0.5657], ["O", 0.8992, 0.4275, 0.1949], ["O", 0.4978, 0.3713, 0.9444], ["O", 0.3233, 0.2138, 0.8951], ["Ga", 0.5, 0.7572, 0.8242], ["O", 0.4661, 0.6398, 0.9283], ["Ga", 0.777, 0.6929, 0.71], ["Ga", 0.989, 0.1051, 0.4526], ["Ti", 0.6795, 0.4412, 0.6859], ["Ti", 0.9935, 0.2454, 0.7126], ["O", 0.3044, 0.1908, 0.4388], ["Ga", 0.2985, 0.6117, 0.9227], ["Ga", 0.6672, 0.3298, 0.944], ["Ga", 0.2835, 0.0147, 0.5077], ["Ga", 0.1673, 0.6577, 0.1833], ["Ti", 0.1204, 0.4256, 0.8424], ["Ga", 0.7768, 0.0552, 0.0529], ["O", 0.8138, 0.62, 0.3473], ["O", 0.8401, 0.0353, 0.5007], ["Ga", 0.966, 0.3398, 0.3151], ["Ga", 0.5007, 0.9237, 0.0539], ["Ga", 0.9789, 0.8449, 0.2996], ["O", 0.9815, 0.9371, 0.6852], ["O", 0.0157, 0.4855, 0.413], ["Ti", 0.2119, 0.1308, 0.8063], ["Ti", 0.5792, 0.1765, 0.1667], ["Ga", 0.2497, 0.4155, 0.1356], ["O", 0.3018, 0.2646, 0.1397], ["O", 0.1228, 0.2978, 0.3365], ["O", 0.6674, 0.4849, 0.0191], ["Ga", 0.3124, 0.1292, 0.0409], ["O", 0.4896, 0.3731, 0.4457], ["Ga", 0.4545, 0.7096, 0.2608], ["O", 0.6681, 0.7629, 0.8159], ["O", 0.6312, 0.1743, 0.5229], ["Ga", 0.8977, 0.5864, 0.2022], ["O", 0.2349, 0.4187, 0.5347], ["O", 0.9482, 0.0212, 0.3029], ["O", 0.8877, 0.2342, 0.407], ["Ga", 0.0164, 0.648, 0.7107], ["Ga", 0.7119, 0.7483, 0.3981], ["O", 0.3661, 0.6161, 0.5441], ["Ga", 0.5987, 0.0188, 0.5641], ["Ga", 0.5061, 0.5177, 0.0318], ["O", 0.3356, 0.9507, 0.3524], ["O", 0.8181, 0.002, 0.8462], ["O", 0.7575, 0.5451, 0.785], ["O", 0.9877, 0.2201, 0.1649], ["Ga", 0.0348, 0.0594, 0.1633], ["O", 0.3359, 0.5191, 0.055], ["O", 0.6774, 0.9722, 0.6888], ["Ga", 0.8365, 0.0166, 0.6714], ["Ga", 0.8033, 0.5248, 0.9401], ["O", 0.4634, 0.7741, 0.6673], ["O", 0.2571, 0.1072, 0.6553], ["O", 0.5585, 0.3252, 0.1968], ["O", 0.2897, 0.7314, 0.2584], ["Ga", 0.9432, 0.6254, 0.4516], ["Ga", 0.2296, 0.8567, 0.9473], ["O", 0.1686, 0.2876, 0.7535], ["O", 0.4481, 0.0489, 0.5266], ["O", 0.2936, 0.7509, 0.8284], ["O", 0.2512, 0.8799, 0.5889], ["O", 0.8093, 0.8445, 0.305], ["Ga", 0.7789, 0.0013, 0.3439], ["O", 0.9358, 0.0238, 0.0379], ["O", 0.8936, 0.6204, 0.035], ["Ga", 0.2557, 0.9, 0.2214], ["O", 0.0109, 0.6943, 0.2291], ["Ga", 0.4783, 0.2081, 0.4616], ["O", 0.9083, 0.7295, 0.8115], ["O", 0.1713, 0.6905, 0.0217], ["Ga", 0.2454, 0.2041, 0.2846], ["O", 0.6339, 0.9378, 0.4197], ["O", 0.0679, 0.855, 0.9195], ["O", 0.8464, 0.3649, 0.9496], ["Ga", 0.3966, 0.4564, 0.5703], ["O", 0.6844, 0.1915, 0.0249], ["Ga", 0.086, 0.8667, 0.5684], ["O", 0.8499, 0.1837, 0.672], ["O", 0.3326, 0.8783, 0.0718], ["Ga", 0.496, 0.9673, 0.3361], ["O", 0.2831, 0.4748, 0.8257], ["Ga", 0.3932, 0.3445, 0.8269], ["O", 0.7595, 0.3962, 0.5555], ["O", 0.4642, 0.0843, 0.0831], ["O", 0.2334, 0.0235, 0.9291], ["O", 0.7187, 0.0847, 0.2163], ["O", 0.1161, 0.0046, 0.4675], ["O", 0.0778, 0.5832, 0.8461], ["O", 0.0423, 0.1248, 0.8246], ["Ga", 0.2982, 0.7384, 0.6481], ["Ga", 0.6716, 0.9205, 0.8541], ["Ga", 0.9548, 0.3347, 0.062], ["Ga", 0.5305, 0.6678, 0.5591], ["O", 0.0025, 0.782, 0.4498], ["Ga", 0.9768, 0.9771, 0.8685], ["O", 0.3938, 0.3177, 0.6623], ["O", 0.6943, 0.7171, 0.5639], ["Ga", 0.2306, 0.265, 0.5856], ["O", 0.55, 0.7077, 0.3944], ["O", 0.207, 0.0782, 0.1828], ["O", 0.1025, 0.3802, 0.9951], ["Ga", 0.7761, 0.2414, 0.5318], ["Ga", 0.4795, 0.4327, 0.2931], ["O", 0.5053, 0.1285, 0.3109], ["O", 0.511, 0.5663, 0.2022], ["Ga", 0.0102, 0.7055, 0.9478], ["O", 0.5435, 0.521, 0.6394], ["O", 0.1347, 0.7107, 0.63]]}, "run_times": ["r²SCAN and HSE06 on the channel's crystal in our DFT code (8 atoms): 8 s on 16 vCPUs (Intel Xeon).", "melt, quench and vibrations of the glass with PET-MAD, 6 runs (120 atoms): 1,070 to 3,274 s each on 4 vCPUs (AMD EPYC, Intel Xeon).", "r²SCAN relaxation of the glass in our DFT code, 6 runs (120 atoms): 166 to 704 s each on 16 vCPUs (AMD EPYC, Intel Xeon).", "levels of the glass in our DFT code, once with HSE06 and twice with dielectric-dependent PBE0, 6 runs (120 atoms): 421 to 1,448 s each on 16 vCPUs (AMD EPYC, Intel Xeon).", "melt and quench of the insulator on the channel with PET-MAD, 10 runs (292 atoms): 867 to 2,093 s each on 16 vCPUs (AMD EPYC, Intel Xeon).", "r²SCAN relaxation of the stack in our DFT code, 10 runs (388 atoms): 233 to 790 s each on 16 vCPUs (Intel Xeon)."]}